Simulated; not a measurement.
{"formula": "CaHAsO4·2H2O", "space_group": "Cc", "property": "lattice thermal conductivity", "of": {"temperature_K": 600}, "method": {"name": "the phonons' Boltzmann equation with three-phonon, four-phonon and isotope scattering, and wave-like tunnelling between branches, on forces from r²SCAN+rVV10", "program": "The DFT code, phono3py 4.13 and FourPhonon 1.3, with our own scripts for the force constants", "known_error": "In our tests near 300 K, some in PBEsol, crystals that were too anharmonic for this method or had imaginary modes came out at 0.3 to 4 times the measured value."}, "notes": ["An element's sites are numbered in the order in which the structure lists them.", "Wavevectors q are in the reciprocal axes of the conventional cell. After ≡ comes the shortest equivalent one.", "The remaining notes are on the crystal's structure and ground state.", "The gap in r²SCAN+rVV10 is typically 20 to 30% too narrow, by our tests."], "caution": "Some of these results are doubtful; see the notes after them.", "structure": {"cell": {"a": 6.506, "b": 15.32, "c": 5.922, "beta": 121.09}, "sites": [["Ca", "4a", 0, 0.1714, 0], ["H", "4a", 0.0929, 0.4337, 0.1073], ["H", "4a", 0.2487, 0.0095, 0.3468], ["H", "4a", 0.2353, 0.085, 0.5176], ["H", "4a", 0.2625, 0.4899, 0.7695], ["H", "4a", 0.2982, 0.3344, 0.9051], ["As", "4a", 0.4806, 0.1753, 0.9844], ["O", "4a", 0.0878, 0.2792, 0.3113], ["O", "4a", 0.2363, 0.374, 0.7485], ["O", "4a", 0.2505, 0.0737, 0.3628], ["O", "4a", 0.2514, 0.4466, 0.2585], ["O", "4a", 0.2633, 0.1012, 0.8289], ["O", "4a", 0.374, 0.2494, 0.109]], "relaxed_in": "r²SCAN+rVV10", "starting_structure": "a measured one from the Crystallography Open Database"}, "values": {"conductivity_W_per_m_K": null}, "ground_state": {"method": "r²SCAN+rVV10", "program": "dft", "energy_above_hull_meV_per_atom": 1, "magnetic_order": "none"}, "notes_on_the_results": {"notes": ["The conductivity isn't settled, since the calculation gives its phonons a mean width of 38.0% of their frequencies, counting none as over 100%, which is too wide for the method, whose limit is 8%. That width may be the method's error, since the crystal has stiff bonds, with phonons up to 3606 cm⁻¹, and where such bonds swing, as in a molecular ion, this method can overstate four-phonon scattering. Without four-phonon scattering, whose calculated rates are unsure once they are so high, the mean width would be 6.1%. The fitted force constants give no imaginary phonon.", "Much of the heat would pass by tunnelling between modes, which this method overestimates in a crystal of weakly bound layers, chains or molecules. The solution itself came to 1.92 W/(m K), as a mean over directions. That and the figures below may be far off, and count as no values. In our tests, crystals that were too anharmonic mostly came out at 0.4 to 0.9 times their measured conductivities, but CuI at 4 times. The force constants were fitted to the forces in 142 randomly displaced supercells, with Born charges found by perturbation theory with r²SCAN.", "By direction, the solution came to 1.46 W/(m K) along a, 2.15 along b and 1.78 along c, and its principal values are 1.40, 2.15 and 2.21. The lowest lies 16° from a. The lowest isn't settled, since much of it is tunnelling between modes, which this method overestimates across weakly bound layers or chains.", "The heat capacity is 3.17 MJ/(m³ K). In displacements as large as classical thermal motion's, the cubic forces are 27% of the harmonic ones. The strongest bonds set that figure, which says little of a loosely held atom. Over all the modes, most of which carry little heat, the phonons' widths are on average 38.0% of their frequencies, and would be 6.1% without four-phonon scattering. Four-phonon collisions make 50% of the scattering of those that carry the heat.", "Half of the heat is carried by phonons below 48 cm⁻¹, and nine tenths below 181, in a spectrum that reaches 3606 and whose widest gap runs from 1709 to 3006. Half is carried by free paths of over 4.4 nm, in modes that hold 0.36% of the heat capacity. Half is carried by phonons that are faster than 2.6 km/s, and half by those that live longer than 1.5 ps. These medians follow whichever modes still carry the heat, so more scattering can raise them.", "By frequency, in steps of 50 cm⁻¹ from zero, the shares of the heat are 56, 29, 3, 4, 2 and 2%, with 5% above 300. By branch, counted from the lowest at each wavevector, the first 6 carry 29, 29, 26, 0, 0 and 0%, and the other 72 together 15%.", "These are the 8 modes with the largest shares of the heat on this mesh of 210 wavevectors, each with its number of equivalent wavevectors, its frequency, speed and lifetime, and their joint share: branch 3 at q = (0, 1/3, 0), ×2, 43 cm⁻¹, 5.7 km/s, 3.5 ps, 7.5%; branch 3 at q = (0, 0, 1/7), ×2, 48 cm⁻¹, 4.7 km/s, 3.1 ps, 6.4%; branch 3 at q = (0, 1/3, 1/7), ×4, 61 cm⁻¹, 4.4 km/s, 1.9 ps, 5.5%; branch 2 at q = (0, 0, 1/7), ×2, 27 cm⁻¹, 2.9 km/s, 5.6 ps, 4.4%; branch 2 at q = (0, 1/3, 1/7), ×4, 30 cm⁻¹, 2.5 km/s, 3.5 ps, 3.1%; branch 1 at q = (1/5, 0, 0), ×2, 28 cm⁻¹, 2.8 km/s, 3.9 ps, 3.0%; branch 1 at q = (0, 1/3, 1/7), ×4, 29 cm⁻¹, 2.5 km/s, 3.1 ps, 3.0%; branch 1 at q = (1/5, 0, −1/7), ×2, 24 cm⁻¹, 2.3 km/s, 5.0 ps, 2.9%. The modes nearest Γ also stand for the longer waves that the mesh misses, so their shares, and those of the lowest frequencies, depend on the mesh. The four-phonon rates are sampled at random, so the lifetime and share of a mode that is scattered mostly that way can be far off.", "It would be 26% higher without four-phonon scattering, the same with one isotope of each element, and the same by relaxation times. Tunnelling between modes gives 84% of it, or 1.6 W/(m K), which is left out of the shares of the heat above. Our own correction for the longest sound waves, which phono3py's mesh samples poorly, gives 4% of the conductivity. In grains of 100 nm, whose walls scatter every phonon, it is 1.90 W/(m K), or 99% as much. That includes 1.6 W/(m K) of tunnelling, which was calculated again with the walls' scattering added to the modes' widths. Of the heat in those grains, tunnelling aside, half is carried below 49 cm⁻¹ and nine tenths below 195, and the lowest three branches carry 83%. Tunnelling isn't calculated again for the mean values without four-phonon scattering and with one isotope of each element, but is held at 1.6 W/(m K).", "By the fitted force constants, the lowest optical mode at Γ is 87 cm⁻¹, with 82% of its kinetic energy on O (35% on O4 and 22% on O2) and 11% on As; and the lowest mode of the waves that double the cell, at the zone-boundary point q = (1, 0, 0) ≡ (0, 1, 0), is 24 cm⁻¹, moving the atoms mostly along a, with 44% of its kinetic energy on O, 36% on As and 19% on Ca. Under 40 cm⁻¹ the fit can be off by tens of cm⁻¹, and can hide a weak instability. A mode can be low because its atoms are heavy, so these shares needn't show which atom is held most loosely.", "At 600 K its phonons are strongly damped. Heat then also shifts their frequencies, which is left out, and can change the value by a third or more. The widths and the four-phonon share may be too high, and the conductivity too low, since the crystal has stiff bonds, with phonons up to 3606 cm⁻¹, and where such bonds swing, as in a molecular ion, this method can overstate four-phonon scattering. Hydrogen's zero-point motion is large, and its effect on the force constants is left out. In our test, r²SCAN gave LiH 1.5 times its measured conductivity, and NaH 3 times a pressed pellet's.", "A separate calculation of its harmonic spectrum, by frozen waves, found no imaginary mode at its own wavevectors.", "The remaining notes are on the crystal's structure and ground state.", "Learned potentials relaxed some other structures of this formula and put them higher, and DFT didn't calculate them, so one may still be lower."]}, "run_times": {"this_property": ["Drawing of randomly displaced supercells: 5 s on 4 vCPUs (AMD EPYC).", "r²SCAN+rVV10 single point, 146 runs: from 6 s (78 atoms, 4 k-points) to 20 s (104 atoms, 2×2×2 k-mesh) on 16 vCPUs, summing to 27 min.", "r²SCAN DFPT permittivity and Born charges with their ground state (26 atoms, 40 k-points, further k-points of its own for the field's response): 18 s on 16 vCPUs (AMD EPYC).", "phono3py and FourPhonon, phonon Boltzmann transport with three-phonon scattering and randomly sampled four-phonon processes, after a fit of force constants to given forces (26 atoms, 210 three-phonon q-points): 30 min on 16 vCPUs (AMD EPYC).", "Together these used 15 vCPU-hours."]}}